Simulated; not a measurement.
{"formula": "K3BeH5", "space_group": "I4/mcm", "property": "band gap", "method": {"name": "HSE06, without phonons or spin–orbit coupling, but for the values that name the coupling", "program": "dft", "known_error": "In our tests on crystals other than halides to which it gave 4 to 6 eV, HSE06 missed 14 measured band gaps by 0.4 eV on average, nearly always too narrow, and 28 edges of absorption by as much, either way."}, "notes": ["HSE06's band edges were sought on its k-mesh, at points where the ground state's bands lie at or near their edges, and where its own levels pointed to a narrower gap. So a place that symmetry doesn't fix is usually taken from those bands, and is only rough.", "Coordinates of k are in the reciprocal axes of the conventional cell."], "values": {"band_gap_eV": 5.01, "gap_type": "indirect, but nearly direct", "valence_top_at": "Γ", "conduction_bottom_at": "near k = (0.13, 0, 0)", "least_direct_gap_eV": 5.02, "least_direct_gap_at": "Γ", "band_gap_with_spin_orbit_eV": 5.01}, "structure": {"cell": {"a": 7.312, "c": 10.653}, "sites": [["K", "4a", 0, 0, 0.25], ["K", "8h", 0.1775, 0.6775, 0], ["Be", "4b", 0, 0.5, 0.25], ["H", "4c", 0, 0, 0], ["H", "16l", 0.1146, 0.6146, 0.3305]], "relaxed_in": "r²SCAN", "starting_structure": "a calculated one from the Alexandria database"}, "ground_state": {"method": "r²SCAN", "program": "dft", "energy_above_hull_meV_per_atom": 6, "band_gap_eV": 4.35, "magnetic_order": "none"}, "notes_on_the_results": {"notes": ["At their nearest, the two edges' k-points lie 0.11 Å⁻¹ apart.", "Spin–orbit coupling doesn't change the gap in r²SCAN on this structure, and so is taken not to change HSE06's."]}, "run_times": {"this_property": ["HSE06 single point with band energies (18 atoms, 16 k-points, bands at 3 k-points): 11 s on 16 vCPUs (AMD EPYC).", "r²SCAN+SOC single point with band energies (18 atoms, 75 k-points, with a search for the band edges over many further k-points): 17 s on 16 vCPUs (AMD EPYC).", "Together these used 7.5 vCPU-minutes.", "Of these, the runs added for a study of the band edges with spin–orbit coupling (methods run: r²SCAN+SOC) used 4.5 vCPU-minutes.", "A calculation may also rest on runs that weren't added for it."]}}